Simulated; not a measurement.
{"property": "adsorption energy", "adsorbate": "HfF4", "adsorbate_name": "hafnium tetrafluoride", "adsorbate_formula": "F4Hf", "surface": "TiN(111), with a full layer of O in the places of the next N, and H on one O in three", "series": ["Adsorption of compounds of Hf on TiN(111), with a full layer of O in the places of the next N, and H on one O in three, changing the ligands", "Adsorption of the compounds MF4 on TiN(111), with a full layer of O in the places of the next N, and H on one O in three, changing the central atom M", "Adsorption of HfF4 on the metals, nitrides and oxides that meet in selective deposition, changing the surface", "Adsorption of HfF4 on TiN(111), changing how the surface is ended"], "definition": "The energy of the slab with one adsorbate, less those of the relaxed clean slab and the free adsorbate, so that a negative one means binding. It has no zero-point, thermal or spin–orbit term.", "method": "Plane-wave PAW DFT, with a dipole correction and Gaussian smearing of 0.2 eV, extrapolated to none. r²SCAN+rVV10 relaxed the slabs at a cutoff of 570 eV with a shifted 2×2 mesh, and their energies are single points with a shifted 3×3 mesh. rev-vdW-DF2 and vdW-DF2 each relaxed the lowest structure and its references again, with no search of its own (so a looser form may be lower in it) and with the slab scaled to its own lattice, at 510 eV (570 for vdW-DF2). The free adsorbate is in a box, at Γ with 0.01 eV of smearing. The DFT code's cutoffs are the middle of a smooth edge, and its single points have its search for lower electronic states. The slab's runs have no spin.", "slab": "The slab was cut from the bulk crystal, with 7 atomic layers, of which 4 are Ti. The lowest 3 are held at the bulk's places. A held layer of O covers its back. Its cell has 48 Ti, 36 N, 24 O and 4 H, and one adsorbate on one side, which is 1.08 per nm².", "search": "The learned potential PET-MAD with D3 and another learned potential proposed poses from 208 starts and 48 further moves. DFT took a few steps in 7 trials, and went on to relax 2. The search was for the whole molecule, and didn't look for its reactions, whose products may lie much lower. Starts were put in contact, so a barrier may lie between the gas and a structure here.", "known_errors": "This sort of face wasn't checked against measurements. On others r²SCAN+rVV10 mostly bound small adsorbates too strongly, with mean errors of 23% for atoms, radicals and CO on bare metals, 31% for other molecules there and 41% on bare conducting compounds. Against the RPA on its own structures, on Cu, Ru, Mo and TiN, r²SCAN+rVV10 bound molecules more strongly by 0.42 eV on average (44%, in 38 cases), and atoms and radicals by 0.45 eV (12%, in 17). rev-vdW-DF2 did so by 21% and 13%. In 70 random cases, two searches that were at least as thorough as this one differed by over 0.05 eV in five (by up to 1.2 eV, or about 50%), and in a sixth only one of them found a minimum with the molecule whole. So a lower structure is missed in a few per cent or more. In 25 cases, 1.3 to 2 times the area moved the energy by 0.02 eV on average (1%), and 0.19 at most. On ten metallic faces two more held layers moved CO's and O's energies by 0.06 eV on average (2%), and by 0.13 at most.", "notes": ["The full, ordered layer is an idealised ending."], "adsorption_energy_eV": {"r²SCAN+rVV10": -1.88, "rev-vdW-DF2": -1.57, "vdW-DF2": -1.51}, "agreement": "The 3 functionals agree on the sign. They span 0.37 eV, or 20% of r²SCAN+rVV10's value.", "log10_of_the_desorption_rate_per_s": {"about": "Only an estimate, which takes the binding energy for the barrier. Its prefactor of 1e16 per second is assumed, and could be off by two or three powers of ten. Each 0.1 eV of error in the energy is about another, and r²SCAN+rVV10 mostly binds too strongly, so the true rate is probably higher, and may lie outside the range. A reaction may come first.", "150 °C": {"r²SCAN+rVV10": -6, "range_over_the_functionals": [-6, -2]}, "300 °C": {"r²SCAN+rVV10": -1, "range_over_the_functionals": [-1, 3]}}, "in_r²SCAN+rVV10": {"geometry": {"about": "A bond here is a distance within 0.4 Å of the sum of two covalent radii, or 0.3 Å with H.", "binding": "Its Hf is bonded to 1 O of the surface. It accepts 3 hydrogen bonds.", "bonds_to_the_surface": {"adsorbate Hf (which had bonds to 4 F) to surface O (which had bonds to 3 Ti)": {"ang": [2.22], "bond_index_ICOBI": [0.44]}}, "hydrogen_bonds_ang": [{"surface O–H···F": 1.6}, {"surface O–H···F": 1.6}, {"surface O–H···F": 1.61}], "height_of_its_lowest_F_over_the_outermost_O_ang": 2.31, "its_most_changed_bonds_free_and_adsorbed_ang": {"Hf–F": [[1.886, 1.935], [1.886, 1.935], [1.886, 1.935], [1.886, 1.895]]}, "largest_move_in_the_slab_but_for_H_ang": {"O": 0.18}, "shortest_distance_to_its_periodic_images_ang": 7.0}, "parts_of_the_energy_eV": {"straining_the_slab": 0.4, "straining_the_adsorbate": 0.78, "joining_the_two_in_those_shapes": -3.06}, "rVV10's_term_within_the_whole_eV": -0.34, "bader_charges_e": {"net_on_the_adsorbate's_atoms": -0.05, "at_its_closest_bonds_before_and_after": {"adsorbate Hf (which had bonds to 4 F)": [2.78, 2.83], "surface O (which had bonds to 3 Ti)": [-1.23, -1.37]}}, "dipole_of_the_free_adsorbate_debye": 0.01, "work_function_clean_and_covered_eV": [3.53, 5.2], "vibrations": {"about": "Harmonic and unscaled. The slab is fixed but for atoms bonded to the adsorbate (unless 6.5 or more times as heavy as their partner), so some modes are partly the slab's. The zero-point change is with all of it fixed. The adsorbed list has only modes with over 12% of their kinetic energy on the adsorbate, so it may lack the Hf–O stretching against the surface, in which mostly the slab's lighter atom moves. Modes against the surface are rough, and those under 100 cm⁻¹ aren't listed.", "free_per_cm": [682, 663, 661, 661, 173, 173, 164, 163, 163], "adsorbed_per_cm": [664, 593, 570, 569, 498, 275, 271, 271, 156, 156, 101], "change_of_zero_point_energy_on_adsorption_eV": 0.03}, "other_relaxed_structures": [{"binding": "Its Hf is bonded to 2 O of the surface. It accepts 2 hydrogen bonds.", "closest_bonds": ["adsorbate Hf (which had bonds to 4 F) to surface O (which had bonds to 3 Ti), 2.35 Å", "adsorbate Hf (which had bonds to 4 F) to surface O (which had bonds to 3 Ti), 2.36 Å"], "energy_from_the_same_zero_eV": -1.34}], "structure": {"about": "In Å, from the slab's nearest atom, with z along the outward normal.", "cell_ang": [[10.347, 0.0, 0.0], [-5.174, 8.961, 0.0], [0.0, 0.0, 31.0]], "adsorbate": ["Hf -2.47 -1.43 1.36", "F -0.80 -0.46 1.31", "F -4.15 -0.47 1.31", "F -2.47 -1.43 3.25", "F -2.47 -3.36 1.31"], "nearest_atoms_of_the_slab": ["H 0.00 0.00 0.00", "H -4.95 -0.01 0.00", "H -2.47 -4.29 0.00", "O -2.47 -1.43 -0.86", "O -2.47 -4.43 -0.97", "O 0.13 0.07 -0.97", "O -5.07 0.07 -0.97", "O -5.05 -2.92 -1.03", "O 0.11 -2.91 -1.03", "O -2.48 1.55 -1.03", "Ti -1.57 -2.87 -2.07", "Ti -4.17 -1.48 -2.08", "Ti -1.67 0.08 -2.08"]}}, "as_the_other_functionals_relaxed_it": {"rev-vdW-DF2": {"lattice_longer_by_percent": 0.1, "bond_from_its_Hf_to_O_ang": 2.24}, "vdW-DF2": {"lattice_longer_by_percent": 2.5, "bond_from_its_Hf_to_O_ang": 2.31}}, "orbital_levels_from_the_vacuum_eV": {"about": "An empty level within 1.2 eV of the vacuum is left out.", "r²SCAN+rVV10": {"free_adsorbate": {"highest_filled": -10.6, "lowest_empty": -1.22}}}, "runs_below": "They are those on the slab with its adsorbate, and any that ran out of memory. The references' had like inputs, and are left out with their warnings. The first steps were stopped after six on purpose, which the DFT code can call a failure.", "run_times": ["relaxations with a learned potential, and not DFT (117 atoms): 43 s on one shared H100.", "search for poses with the learned potential PET-MAD-S 1.6.0 and D3 (117 atoms): 870 s on 16 vCPUs (AMD EPYC).", "r²SCAN+rVV10 first steps from several poses in the DFT code, 2 runs (117 atoms): 532 to 811 s each on 8 vCPUs (AMD EPYC).", "r²SCAN+rVV10 forces at displaced structures, for vibrations, in the DFT code (117 atoms): 2,404 s on 8 vCPUs (AMD EPYC).", "run in the DFT code that needed more memory, 2 runs: 444 to 820 s each on 8 vCPUs (AMD EPYC).", "r²SCAN+rVV10 single point (117 atoms): 561 s on 16 vCPUs (AMD EPYC).", "r²SCAN+rVV10 single point (117 atoms): 564 s on 8 vCPUs (AMD EPYC).", "rev-vdW-DF2 relaxation (117 atoms): 191 s on 8 vCPUs (AMD EPYC).", "rev-vdW-DF2 single point (117 atoms): 136 s on 8 vCPUs (AMD EPYC).", "vdW-DF2 relaxation (117 atoms): 242 s on 8 vCPUs (AMD EPYC).", "vdW-DF2 single point (117 atoms): 103 s on 16 vCPUs (Intel Xeon)."]}